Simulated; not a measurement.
{"formula": "Pd7ZnSb2", "space_group": "I4/mmm", "property": "relaxed structure and formation energy", "method": {"name": "r²SCAN", "program": "dft", "known_error": "On compounds other than oxides and halides in our tests, it missed measured formation enthalpies by 0.06 eV per atom and volumes by 1.6% on average. Its competing phases and elements may have used any of our builds. Put on one zero, their energies agreed within 0.13 meV per atom in nine of ten, but about one magnetic run in fifty ended in another state."}, "notes": ["The values with spin–orbit coupling rest on a further run, with no atom moved. All the others leave it out.", "The hull is built from a list of measured and predicted phases of these elements, in the same method. Most of those were relaxed by a learned potential and then loosely by DFT, which in a few left the potential's cell as it was.", "In our tests the cohesive energies of 22 transition metals missed by 0.4 eV per atom on average, and a compound carries its elements' errors in proportion.", "The states at the Fermi level are averaged over about 0.1 eV.", "A label such as Pd1 counts that element's sites, in the structure's order.", "The formation energy is relative to fcc Pd (ferromagnetic in r²SCAN, unlike the real metal; the moments lower that metal by about 10 meV per Pd atom), hcp Zn and rhombohedral Sb.", "Our list of phases has no other structure of this formula, so none was compared."], "structure": {"cell": {"a": 4.008, "c": 21.566}, "sites": [["Pd", "2a", 0, 0, 0], ["Pd", "4d", 0, 0.5, 0.25], ["Pd", "8g", 0, 0.5, 0.0865], ["Zn", "2b", 0, 0, 0.5], ["Sb", "4e", 0, 0, 0.1662]], "relaxed_in": "r²SCAN", "before_relaxation": {"source": "a guess, made by putting other elements into a known structure and scaling its cell", "space_group": "I4/mmm", "cell": {"a": 4.135, "c": 20.792}, "sites": [["Pd", "2a", 0, 0, 0], ["Pd", "4d", 0, 0.5, 0.25], ["Pd", "8g", 0, 0.5, 0.0963], ["Zn", "2b", 0, 0, 0.5], ["Sb", "4e", 0, 0, 0.1696]]}}, "values": {"formation_energy_eV_per_atom": -0.397, "energy_above_hull_meV_per_atom": 70, "cohesive_energy_eV_per_atom": 3.92, "band_gap_eV": 0.0, "states_at_fermi_level_per_eV_per_atom": 0.34, "unenhanced_sommerfeld_coefficient_mJ_per_K2_per_mol_of_atoms": 0.8, "density_g_per_cm3": 10.1, "volume_Å3_per_atom": 17.33, "magnetic_order": "none", "formation_energy_with_spin_orbit_eV_per_atom": -0.391, "band_gap_with_spin_orbit_eV": 0.0, "states_at_fermi_level_with_spin_orbit_per_eV_per_atom": 0.34, "dimensions_of_bonding": 3, "is_polar": false, "nearest_neighbours_Å": {"Pd–Sb": 2.64, "Pd–Pd": 2.74, "Pd–Zn": 2.74}, "neighbours": {"Pd1": "8 Pd at 2.74 Å and 4 Zn at 2.83 Å [cuboctahedron]", "Pd2": "4 Sb at 2.70 Å and 4 Pd at 2.83 Å", "Pd3": "2 Sb at 2.64 Å, 6 Pd (2 at 2.74 and 4 at 2.83 Å) and 2 Zn at 2.74 Å", "Zn": "12 Pd (8 at 2.74 and 4 at 2.83 Å) [cuboctahedron]", "Sb": "8 Pd (4 at 2.64 and 4 at 2.70 Å) [distorted cube]"}, "lowest_mixture_of_other_formulas": [{"formula": "Pd8Sb3", "space_group": "R-3c", "share_of_atoms": 0.733, "formation_energy_eV_per_atom": -0.45, "structure_is_from": "the Materials Project"}, {"formula": "Pd5Zn3", "space_group": "Pbam", "share_of_atoms": 0.267, "formation_energy_eV_per_atom": -0.512, "structure_is_by_analogy": true}], "energy_above_that_mixture_meV_per_atom": 70}, "notes_on_the_results": {"notes": ["DFT reaches this structure both by itself and after a learned potential has taken the relaxation's first steps. No distortion of lower symmetry was looked for, except any that an order of spins or orbitals brings, so the crystal may be unstable against one.", "No lower state came from starting with parallel spins."]}, "run_times": {"relaxation_and_ground_state": ["The learned potential PET-MAD, first guess at the structure, which DFT may not use (10 atoms): 12 s on 4 vCPUs (AMD EPYC).", "r²SCAN single point, 6 runs (10 atoms): from 9 s (243 k-points, light settings) to 19 s (576 k-points) on 4 vCPUs, summing to 77 s.", "r²SCAN relaxation (10 atoms, 243 k-points, 4 steps): 6 s on 16 vCPUs (AMD EPYC).", "r²SCAN relaxation (10 atoms, 100 k-points, 6 steps): 15 s on 4 vCPUs (Intel Xeon).", "r²SCAN single point with band energies (10 atoms, 256 k-points, bands at 119 k-points): 7 s on 16 vCPUs (AMD EPYC).", "r²SCAN single point with density of states (10 atoms, 147 k-points, 1,176-point k-mesh for the density of states): 16 s on 4 vCPUs (Intel Xeon).", "r²SCAN+SOC single point with density of states (10 atoms, 147 k-points, 1,176-point k-mesh for the density of states): 20 s on 16 vCPUs (AMD EPYC).", "Together these used 17 vCPU-minutes."]}}